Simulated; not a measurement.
{"material": "amorphous SiO₂/largely crystalline HfO₂ with an oxide layer of 75% B and 25% Li", "family": "dipole layers between amorphous silica and largely crystalline hafnia", "design": {"dopant": "Li", "codopant": "B", "share": 75}, "added_cations_1e14_per_cm2": {"B": 5.44, "Li": 1.81}, "method": "Learned potentials made this structure. NEP89 quenched the two films, and PET-MAD relaxed them, and then, with every mass set to 25 u, melted the middle of the stack at 5000 K, held it at 3200 K for 4.5 ps, cooled it to 1400 K in 9 ps and then to 100 K, and relaxed it. r²SCAN at 500 eV (PAW, Γ point, dipole correction) then relaxed it for up to 12 steps, towards 0.12 eV/Å. Atoms tagged 0 stayed where the potentials put them, and those tagged 2 moved as one body. The undoped stacks' and crystalline oxides' values were calculated beforehand in the DFT code, with the same PAW files. A threshold shift is the vacuum step of a blank, which is the same stack with a layer of HfO₂, less this stack's.", "check_against_measurements": "This method missed its check: for six elements, differences between mean shifts were 0.32 V off, where 0.25 was allowed and predicting no change gives 0.44. That supports a large change's direction, and not its size. The other quantities are unchecked. No measured shift was compared for B. No measured shift was compared for Li.", "limits": "There is no silicon channel, gate metal or fixed charge, and the layer was put at the interface by hand. The potentials have no explicit long-range electrostatics. PET-MAD's energies favour large dipoles more than r²SCAN's do, so it probably exaggerates differences between layers. The slab's free faces can set its gap. The melt's height is fixed by an assumed volume for each oxide, which the added thickness mostly repeats.", "note": "This is one small glass. Its step scatters from glass to glass by 0.6 to 1.2 V, depending on the layer, so only the mean of many is a prediction. A state's shares are as the DFT code divides it among the atoms, and another division would give other shares.", "zero_of_the_shifts": "The blank only adds HfO₂ to HfO₂, which should shift nothing, yet its vacuum step lies 0.26 ± 0.05 V from that of the stack with no layer, for an unknown cause. So the zero of these shifts is unsure by about that much, and those from the blank were mostly more negative than the measured ones.", "threshold_shift_of_all_cells_V": {"mean": -0.619, "standard_error": 0.096, "cells": 128, "mean_from_the_stack_with_no_layer": -0.355}, "r2SCAN": {"vacuum_step_hafnia_less_silica_eV": -0.702, "slab_gap_eV": 4.045, "highest_filled_state_shares": {"Si": 0.06, "O": 0.92, "Hf": 0.0, "B": 0.0, "Li": 0.02}, "lowest_empty_state_shares": {"Si": 0.0, "O": 0.4, "Hf": 0.6, "B": 0.0, "Li": 0.0}, "threshold_shift_V": -0.807, "largest_force_left_eV_per_angstrom": 0.106, "dopants": {"B": {"effective_coordination_number": 3.12, "oxygen_bond_angstrom": 1.386, "share_of_its_oxygens_on_Si": 0.31, "share_of_its_oxygens_on_Hf": 0.56}, "Li": {"effective_coordination_number": 2.68, "oxygen_bond_angstrom": 1.943, "share_of_its_oxygens_on_Si": 0.83, "share_of_its_oxygens_on_Hf": 0.17}}, "Si_O_Si_bridges": 44, "oxygens_on_one_Si": 8, "O_O_bonds": 0}, "structure_from_the_learned_potentials": {"cell_angstrom": [10.5, 10.5, 29.0], "elements": "Si O O O O O O Si O Si O O Si O Si Si O O O O O O O Si O Si Si Si O Si O O Si O Si O O O Si Si O O O O O O Si Si O O O O O O Si Si O O O O O Si Si O O O O Si O Si O Si O Hf Hf O Hf Hf Hf O O Hf Hf O O Hf Hf O Hf O O O O O O O Hf O Hf Hf O O O Hf O O O O O O Hf O O Hf O O O Hf O O O Hf O O O Hf O Hf O O O O O O O Hf Hf O Hf Hf O O O O B B O O O Li O B O Li O O B O O B O B", "tags": "000101010101000101100110101010011100000101101001111000110010110010111110122221212221221211212122211112212211221111111222222112211121212112212111111111111111111111", "positions_angstrom": [[4.192, 7.309, 6.593], [10.113, 2.678, 7.269], [5.676, 0.878, 5.471], [4.593, 4.233, 12.183], [7.445, 2.252, 6.976], [3.665, 8.687, 12.582], [2.158, 2.069, 6.747], [5.222, 8.458, 12.149], [2.629, 6.923, 6.365], [0.099, 2.657, 12.345], [1.363, 6.406, 8.694], [2.334, 5.053, 10.759], [7.486, 5.762, 8.927], [6.693, 7.176, 8.814], [5.198, 10.013, 6.29], [8.267, 0.313, 10.114], [8.448, 8.192, 6.726], [7.714, 5.012, 10.307], [9.773, 7.369, 14.964], [10.499, 6.681, 6.326], [5.989, 3.708, 5.603], [3.627, 2.474, 10.796], [1.639, 7.519, 11.192], [3.377, 1.341, 7.543], [1.418, 7.904, 13.883], [1.363, 6.176, 7.066], [9.129, 0.243, 13.022], [5.959, 2.256, 6.353], [5.979, 9.735, 12.762], [1.162, 3.162, 7.429], [6.44, 9.789, 7.311], [8.198, 5.865, 12.612], [1.225, 6.186, 10.326], [9.15, 10.39, 11.402], [8.837, 1.728, 7.574], [5.156, 6.067, 6.234], [8.263, 9.516, 9.129], [6.666, 4.734, 7.973], [5.213, 7.354, 9.431], [0.316, 4.296, 14.868], [4.788, 8.552, 5.687], [5.398, 1.869, 12.503], [4.67, 6.072, 10.286], [4.737, 2.256, 7.453], [6.791, 0.731, 10.723], [1.644, 3.34, 8.985], [6.424, 5.077, 6.379], [6.44, 0.707, 12.365], [7.728, 1.021, 13.257], [2.923, 2.289, 13.405], [9.285, 3.449, 11.713], [8.926, 6.031, 8.244], [8.643, 1.626, 9.181], [3.774, 10.405, 6.959], [4.022, 2.715, 12.421], [8.905, 5.014, 11.428], [4.245, 7.67, 8.191], [7.83, 5.786, 5.879], [5.258, 8.56, 10.51], [1.404, 4.589, 6.743], [3.299, 6.272, 12.772], [2.412, 7.633, 12.663], [8.938, 6.659, 6.733], [8.978, 0.225, 6.961], [10.272, 1.339, 13.232], [2.813, 1.052, 9.04], [10.233, 5.736, 10.805], [2.215, 2.247, 10.045], [1.03, 2.094, 11.119], [3.759, 5.408, 11.489], [6.117, 7.153, 12.566], [8.029, 9.513, 7.519], [4.455, 6.89, 19.654], [9.604, 1.605, 23.102], [4.356, 9.438, 22.001], [0.857, 7.999, 23.526], [6.105, 1.603, 23.103], [0.787, 3.343, 17.987], [9.604, 6.854, 23.101], [4.331, 9.761, 19.9], [2.606, 8.321, 21.709], [7.854, 9.441, 22.005], [2.605, 6.851, 23.098], [2.85, 2.642, 18.295], [0.852, 5.558, 23.468], [0.855, 4.187, 22.0], [9.59, 5.942, 19.395], [7.85, 5.561, 23.475], [2.564, 0.671, 19.435], [9.306, 7.136, 17.685], [7.856, 2.753, 23.528], [2.808, 7.405, 17.942], [6.105, 3.073, 21.713], [2.595, 9.875, 17.895], [7.856, 8.002, 23.529], [4.354, 7.999, 23.527], [7.853, 4.191, 22.003], [4.149, 4.26, 19.616], [7.933, 3.218, 18.246], [6.195, 0.809, 19.372], [7.964, 1.81, 19.793], [2.605, 3.071, 21.708], [4.353, 2.75, 23.527], [4.483, 8.553, 18.345], [7.85, 0.312, 23.477], [9.593, 0.352, 21.518], [7.872, 9.796, 19.768], [7.838, 7.105, 19.665], [0.857, 2.749, 23.526], [2.6, 0.347, 21.516], [2.562, 5.906, 19.424], [9.567, 2.073, 17.808], [1.981, 5.304, 17.543], [7.823, 8.626, 18.041], [3.452, 6.373, 15.9], [7.82, 4.5, 19.878], [7.015, 6.287, 14.602], [0.855, 9.437, 22.0], [9.604, 8.326, 21.713], [6.1, 0.35, 21.517], [0.852, 0.308, 23.47], [4.355, 4.188, 22.0], [2.601, 5.597, 21.516], [0.636, 3.743, 13.377], [9.708, 9.732, 17.881], [6.105, 6.851, 23.102], [6.099, 5.6, 21.515], [6.288, 5.936, 19.274], [0.897, 9.76, 19.864], [0.865, 1.765, 19.457], [4.355, 0.308, 23.472], [9.244, 4.525, 15.231], [6.106, 8.324, 21.714], [4.357, 1.844, 19.795], [9.592, 5.601, 21.516], [8.3, 6.015, 16.083], [9.627, 0.657, 19.375], [9.604, 3.075, 21.713], [2.605, 1.602, 23.1], [0.886, 8.596, 18.087], [4.354, 5.557, 23.471], [4.143, 3.999, 15.41], [7.078, 5.044, 17.483], [0.935, 4.514, 19.835], [2.324, 6.548, 16.82], [3.829, 5.169, 15.6], [1.022, 5.729, 14.772], [8.025, 8.549, 15.918], [9.654, 4.588, 17.935], [2.744, 2.731, 15.112], [6.044, 9.894, 17.912], [3.852, 2.978, 19.161], [1.283, 7.447, 16.294], [5.335, 1.929, 10.03], [6.273, 2.227, 17.968], [1.006, 3.294, 15.958], [9.006, 8.539, 14.975], [9.251, 9.484, 14.005], [0.808, 7.103, 19.482], [7.088, 6.426, 13.263], [6.112, 7.411, 17.812], [0.76, 7.108, 14.895]]}, "structure_after_r2SCAN": {"cell_angstrom": [10.5, 10.5, 29.0], "elements": "Si O O O O O O Si O Si O O Si O Si Si O O O O O O O Si O Si Si Si O Si O O Si O Si O O O Si Si O O O O O O Si Si O O O O O O Si Si O O O O O Si Si O O O O Si O Si O Si O Hf Hf O Hf Hf Hf O O Hf Hf O O Hf Hf O Hf O O O O O O O Hf O Hf Hf O O O Hf O O O O O O Hf O O Hf O O O Hf O O O Hf O O O Hf O Hf O O O O O O O Hf Hf O Hf Hf O O O O B B O O O Li O B O Li O O B O O B O B", "tags": "000101010101000101100110101010011100000101101001111000110010110010111110122221212221221211212122211112212211221111111222222112211121212112212111111111111111111111", "positions_angstrom": [[4.192, 7.309, 6.593], [10.113, 2.678, 7.269], [5.676, 0.878, 5.471], [4.606, 4.299, 12.176], [7.445, 2.252, 6.976], [3.83, 8.881, 12.479], [2.158, 2.069, 6.747], [5.377, 8.546, 12.111], [2.629, 6.923, 6.365], [0.262, 2.913, 12.351], [1.363, 6.406, 8.694], [2.338, 5.124, 10.794], [7.486, 5.762, 8.927], [6.693, 7.176, 8.814], [5.198, 10.013, 6.29], [8.316, 0.324, 10.099], [8.448, 8.192, 6.726], [7.756, 5.069, 10.33], [10.118, 7.723, 14.916], [10.499, 6.681, 6.326], [5.989, 3.708, 5.603], [3.701, 2.521, 10.764], [1.794, 7.655, 11.072], [3.377, 1.341, 7.543], [1.619, 8.259, 13.714], [1.363, 6.176, 7.066], [9.3, 0.51, 12.942], [5.959, 2.256, 6.353], [6.165, 9.79, 12.759], [1.162, 3.162, 7.429], [6.44, 9.789, 7.311], [8.328, 6.027, 12.602], [1.282, 6.289, 10.318], [9.312, 10.586, 11.345], [8.837, 1.728, 7.574], [5.156, 6.067, 6.234], [8.263, 9.516, 9.129], [6.666, 4.734, 7.973], [5.213, 7.354, 9.431], [0.647, 4.686, 14.778], [4.788, 8.552, 5.687], [5.487, 1.939, 12.439], [4.697, 6.063, 10.252], [4.737, 2.256, 7.453], [6.855, 0.743, 10.718], [1.644, 3.34, 8.985], [6.424, 5.077, 6.379], [6.547, 0.78, 12.356], [7.844, 1.169, 13.199], [3.045, 2.375, 13.449], [9.431, 3.634, 11.699], [8.926, 6.031, 8.244], [8.643, 1.626, 9.181], [3.774, 10.405, 6.959], [4.09, 2.767, 12.394], [8.982, 5.171, 11.411], [4.245, 7.67, 8.191], [7.83, 5.786, 5.879], [5.35, 8.582, 10.473], [1.404, 4.589, 6.743], [3.423, 6.462, 12.694], [2.578, 7.848, 12.523], [8.938, 6.659, 6.733], [8.978, 0.225, 6.961], [10.359, 1.653, 13.27], [2.813, 1.052, 9.04], [10.276, 5.944, 10.797], [2.277, 2.276, 10.039], [1.143, 2.205, 11.168], [3.784, 5.473, 11.48], [6.223, 7.228, 12.549], [8.029, 9.513, 7.519], [4.956, 7.586, 19.529], [10.167, 2.311, 22.944], [4.919, 10.145, 21.843], [1.42, 8.706, 23.367], [6.668, 2.31, 22.944], [1.318, 3.971, 17.875], [10.167, 7.561, 22.943], [4.875, 10.442, 19.729], [3.169, 9.028, 21.55], [8.417, 10.148, 21.846], [3.169, 7.557, 22.94], [3.398, 3.293, 18.146], [1.415, 6.265, 23.31], [1.418, 4.894, 21.841], [10.127, 6.582, 19.244], [8.413, 6.267, 23.316], [3.125, 1.33, 19.272], [9.772, 7.701, 17.555], [8.419, 3.46, 23.37], [3.381, 7.999, 17.668], [6.668, 3.78, 21.555], [3.142, 10.507, 17.73], [8.419, 8.709, 23.371], [4.918, 8.706, 23.369], [8.417, 4.897, 21.844], [4.701, 4.934, 19.443], [8.466, 3.813, 18.131], [6.737, 1.429, 19.213], [8.504, 2.456, 19.666], [3.168, 3.778, 21.549], [4.916, 3.456, 23.369], [5.017, 9.19, 18.182], [8.413, 1.018, 23.319], [10.156, 1.058, 21.359], [8.435, 10.456, 19.618], [8.361, 7.758, 19.547], [1.421, 3.456, 23.368], [3.164, 1.053, 21.358], [3.106, 6.572, 19.248], [10.104, 2.679, 17.686], [2.507, 5.88, 17.399], [8.352, 9.211, 17.93], [3.869, 6.857, 15.624], [8.388, 5.164, 19.741], [7.334, 6.723, 14.61], [1.419, 10.144, 21.842], [10.167, 9.032, 21.555], [6.663, 1.057, 21.359], [1.415, 1.015, 23.311], [4.918, 4.895, 21.842], [3.165, 6.303, 21.357], [0.856, 4.063, 13.288], [10.249, 10.317, 17.719], [6.668, 7.558, 22.943], [6.662, 6.306, 21.357], [6.801, 6.58, 19.16], [1.458, 10.422, 19.685], [1.415, 2.419, 19.328], [4.919, 1.015, 23.314], [9.586, 4.921, 15.196], [6.669, 9.031, 21.555], [4.926, 2.521, 19.637], [10.156, 6.307, 21.358], [8.716, 6.489, 16.026], [10.176, 1.279, 19.211], [10.168, 3.782, 21.555], [3.168, 2.308, 22.942], [1.456, 9.24, 17.889], [4.918, 6.264, 23.313], [4.443, 4.45, 15.144], [7.512, 5.601, 17.43], [1.473, 5.196, 19.688], [2.818, 7.098, 16.62], [4.171, 5.631, 15.338], [1.363, 6.112, 14.679], [8.416, 9.009, 15.824], [10.17, 5.204, 17.79], [3.117, 3.093, 15.095], [6.594, 10.494, 17.778], [4.409, 3.642, 19.005], [1.71, 7.932, 16.128], [5.502, 2.093, 10.123], [6.829, 2.808, 17.792], [1.439, 3.76, 15.86], [9.362, 8.899, 14.874], [9.588, 9.737, 13.837], [1.368, 7.769, 19.278], [7.28, 6.655, 13.269], [6.626, 8.011, 17.69], [1.092, 7.493, 14.8]]}, "run_times": ["melt and quench of 2 cells with the learned potential PET-MAD, 64 runs (162 atoms): 2,270 to 5,914 s each on 4 vCPUs (AMD EPYC, Intel Xeon).", "r²SCAN relaxation, 128 runs (162 atoms): 100 to 643 s each on 16 vCPUs (AMD EPYC, Intel Xeon).", "HSE06 single point, 4 runs (162 atoms): 391 to 588 s each on 16 vCPUs (AMD EPYC)."]}